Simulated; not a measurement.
{"what": "The least recoil energy that knocks Cl off a surface, as in sputtering and in the ion step of plasma atomic layer etching", "surface": "bare monoclinic HfO₂(-111), then modified (O replaced by 2 Cl: 1 in the cell, or 0.8 per nm²)", "kick": "It's given to the Cl atom, along the outward normal.", "series": "Other records change the material, its ending, the modifier, its coverage, the kicked atoms or the angle.", "method": "Born–Oppenheimer molecular dynamics in plane-wave PAW DFT, with r²SCAN in VASP, a cutoff of 400 eV and no dipole correction. It has Γ alone, Gaussian smearing of 0.08 eV, whose free energy it follows, and the PAW files Cl, Hf_pv and O.", "search": "The kicked atoms are given one common velocity, and the rest start still, at 0 K. Velocity Verlet moves them on VASP's forces, with no thermostat and a time step that keeps each move under about 0.1 Å. As bonds stretch, the electrons are solved again from spin-polarised starts, and a lower state is taken. A trial near the threshold then goes back to about where that state became the lower. The energy that it still gains is added to the outward motion of the kicked atoms and their ligands. A trial ends once the leading atom has turned back, or has come clear, with whatever it carries, by 2.5 Å more than the covalent radii's sum and at least 4 Å, or by 0.8 Å less once it's over the whole slab and pulled by under 0.2 eV/Å. One that does neither in 1.6 ps or 700 steps, or that nears the slab's next image, counts as not leaving. One that is clear counts as leaving if it has energy to spare. That is its kinetic energy along the normal, less the binding that remains and the numerical drift of the total energy, of which a hot molecule, or one with atoms that weren't kicked, is charged only its rise's share. The binding comes from the slab and the fragment calculated apart, each neutral and as it stands. Kicks are tried until one that takes it off and one that doesn't lie within 6%. That assumes that a stronger kick never does less, which can fail where the atom runs into others or can take them with it. Where that seemed likely, a weaker kick was tried too.", "limits": "This is one site and one direction, and counts only the first flight. What leaves is taken to be neutral, and the electrons stay in their lowest state that was found. Their total spin is free to change, which a real flight may be too quick for, and would then cost more. There are no vibrations, which would spread the threshold, and no spin–orbit coupling, which would lower it for a heavy open-shell atom. It isn't the ion energy at which sputtering begins, since an ion passes on only part of its energy, and that has to be turned outwards.", "check_against_measurements": "Three thresholds in r²SCAN were checked against electron-beam damage. A threshold's largest part is the energy to free an atom, which was checked by 24 elements' cohesive energies, without zero-point or spin–orbit terms. In r²SCAN those are a mean of 0.36 eV (6%) off, and the differences between elements 0.51 eV (25%), of which 94% have the right sign. The three thresholds meet the marks that were set beforehand, and those differences miss theirs, of 20%. Neither check has a surface of this sort, so it's unchecked.", "slab": "Hf₃₆Cl₂O₇₁, over 131 Å². The slab was cut from the bulk crystal, with 3 trilayers, of which the lowest is held. Its back is bare and relaxed. The modified layer is the lowest, in r²SCAN+rVV10 in our DFT code, of those that learned potentials proposed after 5,985 trial structures. A plasma leaves a layer that is less ordered, and often thicker. Its lattice is r²SCAN+rVV10's, from our DFT code. Its free atoms were relaxed in r²SCAN in VASP, to a largest force of 0.03 eV/Å.", "threshold_in_r²SCAN": {"eV": 6.4, "between_eV": [6.38, 6.731], "found": "where the spare energy vanishes, by interpolation", "the_Cl_leaves_just_above_it_as": "Cl", "ratio_to_the_frozen_removal_energy": 1.12}, "doubts": ["Some of these results are doubtful; see the notes after them."], "the_kicked_atoms": {"about": "In r²SCAN, before the kick. Bonds are judged by distance, up to 1.25 times the covalent radii's sum, but none is counted between a compound's cations, and only one for an H on a non-metal. Bader's charges scatter by about 0.1 e between like atoms.", "kicked_mass_Da": 35.5, "depth_of_the_Cl_under_the_highest_atom_Å": 0.2, "bonds_to_the_rest_Å": {"Cl–Hf": [2.56, 2.67]}, "Bader_charges_e": {"the_kicked_Cl": -0.69, "mean_of_the_atoms_that_hold_it": {"Hf": 2.6}}, "the_slab's_gap_on_these_k_points_eV": 4.55}, "frozen_removal_energy": {"about": "The energy to take the kicked atoms far away with every atom frozen, theirs and the slab's, as single points on the r²SCAN structure. The slab and the free atoms are each neutral, and each the lowest that a few starting spins led to. The other methods start from r²SCAN's electronic states, and only rVV10 has long-range dispersion. Nothing relaxes, so it's more than a desorption energy.", "eV": {"r²SCAN": 5.69, "r²SCAN+rVV10": 5.83, "PBEsol": 5.81, "RPBE": 5.15, "HSE06": 5.59}, "the_methods": "agree that it costs energy", "spread_eV": 0.68, "spread_%_of_r²SCAN's": 12.0, "moments_in_r²SCAN_μB": {"free Cl": 1, "the slab that is left": 1.0}}, "trials_in_r²SCAN": [{"kick_eV": 6.38, "outcome": "Cl comes clear, but would fall back", "after_fs": 85, "steps_calculated": 40, "highest_rise_Å": 3.53, "kinetic_energy_along_the_normal_eV": 1.65, "binding_that_remains_eV": 1.6, "spare_eV": -0.02, "drift_of_the_total_energy_%_of_the_kick": 1.0}, {"kick_eV": 6.731, "outcome": "Cl leaves", "after_fs": 80, "steps_calculated": 40, "highest_rise_Å": 3.54, "kinetic_energy_along_the_normal_eV": 2.0, "binding_that_remains_eV": 1.58, "spare_eV": 0.35, "drift_of_the_total_energy_%_of_the_kick": 0.9}, {"kick_eV": 8.265, "outcome": "Cl leaves", "after_fs": 65, "steps_calculated": 39, "highest_rise_Å": 3.48, "kinetic_energy_along_the_normal_eV": 3.59, "binding_that_remains_eV": 1.53, "spare_eV": 1.99, "gained_by_changes_of_spin_state_eV": 0.01, "drift_of_the_total_energy_%_of_the_kick": 0.8}], "the_slowest_flight_that_left": {"about": "In r²SCAN, after the kick of 6.731 eV. The rise, the kinetic energy and the pull are along the normal, for the centre of mass of the kicked atoms with any ligands that hung on them, less any that have broken away. Their moment is that within the PAW spheres, which hold only part of it.", "columns": ["fs", "rise_Å", "kinetic_energy_eV", "the_cell's_potential_energy_eV", "pull_back_eV_per_Å", "moment_μB"], "rows": [[8.86, 0.53, 6.07, 0.65, 1.98, 0.0], [18.65, 1.06, 4.94, 1.74, 2.07, 0.0], [27.64, 1.51, 4.09, 2.56, 1.72, 0.0], [39.58, 2.04, 3.29, 3.33, 1.29, 0.0], [52.81, 2.57, 2.69, 3.89, 0.97, 0.0], [64.81, 3.01, 2.32, 4.23, 0.72, 0.0], [80.31, 3.54, 2.0, 4.57, 0.5, 0.0]], "hardest_pull_eV_per_Å": 2.16, "at_a_rise_of_Å": 0.79, "as_Cl_comes_clear": {"angle_from_the_normal_deg": 10, "kinetic_energy_of_its_sideways_motion_eV": 0.06, "kinetic_energy_of_the_slab_eV": 0.17, "largest_move_of_an_atom_of_the_slab_Å": 0.23}}, "least_energy_of_a_particle_that_could_give_the_kick": {"about": "By the kinematics of one elastic head-on collision, from the r²SCAN threshold. They hold only for one direct hit from behind the atom, as by an electron that has crossed a thin foil, and aren't thresholds for a plasma's ions.", "an_ion_eV": {"He": 17.5, "Ne": 6.92, "Ar": 6.42, "Kr": 7.66, "Xe": 9.56}, "an_electron_keV": 94.6}, "tests_of_the_method": {"The frozen removal energy in r²SCAN on a shifted 2×2 mesh": {"eV": 5.7, "difference_eV": 0.01, "difference_%": 0.2}, "The frozen removal energy in r²SCAN with harder or semicore PAW files at 600 eV": {"eV": 5.74, "difference_eV": 0.05, "difference_%": 0.8}}, "structure": {"about": "In Å, with atoms counted from 0.", "cell": [[11.87, 0.0, 0.0], [-4.945, 11.033, 0.0], [0.0, 0.0, 23.6]], "symbols": ["O", "O", "O", "O", "O", "O", "O", "O", "O", "Hf", "Hf", "Hf", "O", "O", "O", "Hf", "Hf", "Hf", "Hf", "Hf", "Hf", "O", "O", "O", "Hf", "Hf", "Hf", "O", "O", "O", "O", "O", "O", "O", "O", "O", "O", "O", "O", "O", "O", "O", "O", "O", "O", "Hf", "Hf", "Hf", "O", "O", "O", "Hf", "Hf", "Hf", "Hf", "Hf", "Hf", "O", "O", "O", "Hf", "Hf", "Hf", "O", "O", "O", "O", "O", "O", "O", "O", "O", "O", "O", "O", "O", "O", "O", "O", "O", "O", "Hf", "Hf", "Hf", "O", "O", "O", "Hf", "Hf", "Hf", "Hf", "Hf", "Hf", "O", "O", "O", "Hf", "Hf", "Hf", "O", "O", "O", "O", "O", "O", "O", "O", "Cl", "Cl"], "positions": [[-3.286, 10.529, 2.0], [2.319, 6.852, 2.0], [7.924, 3.174, 2.0], [4.985, 4.093, 2.448], [10.59, 0.416, 2.448], [-0.62, 7.771, 2.448], [4.385, 0.5, 2.553], [5.045, 7.855, 2.553], [-1.22, 4.177, 2.553], [-1.768, 9.662, 2.904], [3.837, 5.984, 2.904], [9.442, 2.306, 2.904], [2.559, 4.306, 2.949], [8.164, 0.628, 2.949], [-3.046, 7.983, 2.949], [3.79, 2.556, 3.16], [4.451, 9.911, 3.16], [-1.815, 6.234, 3.16], [0.645, 3.773, 3.445], [6.25, 0.095, 3.445], [6.91, 7.45, 3.445], [1.771, 1.988, 3.136], [2.431, 9.343, 3.136], [8.036, 5.665, 3.136], [0.579, 0.316, 3.425], [1.239, 7.671, 3.425], [6.844, 3.994, 3.425], [5.826, 2.098, 3.943], [6.486, 9.454, 3.943], [0.221, 5.776, 3.943], [0.09, 9.564, 4.154], [5.695, 5.886, 4.154], [-0.571, 2.208, 4.154], [-2.697, 10.416, 4.492], [2.908, 6.738, 4.492], [8.513, 3.06, 4.492], [3.739, 2.881, 5.124], [4.397, 10.252, 5.117], [-1.87, 6.584, 5.127], [1.032, 3.862, 5.487], [6.632, 0.174, 5.496], [7.3, 7.532, 5.494], [0.218, 0.264, 5.729], [0.891, 7.635, 5.729], [6.498, 3.948, 5.727], [5.488, 2.026, 6.022], [6.162, 9.375, 6.032], [-0.129, 5.713, 6.017], [4.225, 0.427, 6.246], [4.881, 7.779, 6.175], [-1.389, 4.113, 6.176], [0.354, 9.613, 6.307], [5.982, 5.92, 6.265], [-0.278, 2.246, 6.27], [-2.692, 10.883, 6.495], [2.947, 7.197, 6.455], [8.549, 3.554, 6.492], [-1.561, 9.035, 6.571], [4.037, 5.351, 6.559], [9.657, 1.674, 6.591], [2.762, 3.753, 6.725], [8.388, 0.097, 6.706], [-2.847, 7.456, 6.758], [1.77, 1.837, 7.018], [2.42, 9.184, 7.041], [8.037, 5.525, 7.038], [1.622, 5.611, 7.253], [7.229, 1.927, 7.254], [-3.977, 9.283, 7.268], [4.534, 2.917, 7.608], [5.112, 10.183, 7.597], [-1.09, 6.571, 7.619], [0.442, 10.055, 8.388], [6.014, 6.398, 8.27], [-0.223, 2.812, 8.249], [-2.35, 10.928, 8.607], [3.24, 7.269, 8.568], [8.823, 3.571, 8.598], [2.434, 3.702, 8.797], [8.029, -0.006, 8.801], [-3.198, 7.379, 8.843], [1.379, 1.795, 9.34], [2.193, 9.051, 9.171], [7.702, 5.472, 9.33], [0.143, 0.168, 9.25], [0.948, 7.492, 9.619], [6.507, 3.785, 9.633], [2.022, 5.682, 9.299], [7.6, 1.996, 9.301], [-3.577, 9.392, 9.431], [4.494, 3.254, 9.562], [5.139, 10.607, 9.546], [-1.098, 6.904, 9.573], [5.69, 1.436, 9.787], [6.37, 8.878, 9.847], [0.137, 5.16, 9.835], [-0.696, 10.888, 9.851], [5.122, 7.165, 9.859], [-1.189, 3.499, 9.832], [-1.524, 8.871, 9.982], [3.892, 5.311, 10.173], [9.475, 1.603, 10.163], [3.298, 1.759, 10.209], [3.94, 9.024, 10.251], [-2.313, 5.361, 10.279], [0.286, 2.579, 10.746], [6.621, 6.296, 10.752], [1.109, 9.977, 11.422], [-3.047, 10.582, 11.623]], "held_atoms": [0, 1, 2, 3, 4, 5, 6, 7, 8, 9, 10, 11, 12, 13, 14, 15, 16, 17, 18, 19, 20, 21, 22, 23, 24, 25, 26, 27, 28, 29, 30, 31, 32, 33, 34, 35], "kicked_atoms": [107], "direction_of_the_kick": [0, 0, 1], "moves_of_over_0.2_Å_by_the_end_of_the_trial_at_6.731_eV": {"O 85": [0.09, 0.02, 0.19], "O 93": [0.05, -0.11, 0.19], "Cl 107": [-0.28, 0.14, 3.54]}}, "notes_on_the_results": {"doubts": ["At 6.731 eV, Cl came clear with no moment, though it has an odd number of electrons when neutral. So it's probably an ion there, and the binding that remains, 1.58 eV (24% of the kick), includes the cost of making it neutral. As an ion, it may leave after a weaker kick."]}, "run_times": ["r²SCAN relaxation in VASP (109 atoms): 492 s on 32 vCPUs (Intel Xeon).", "single point in VASP (r²SCAN), 9 runs (108 to 109 atoms): 131 to 839 s each on 32 vCPUs (AMD EPYC, Intel Xeon).", "single points of a free atom or molecule in VASP, in several spin states (r²SCAN), 2 runs (1 atoms): 31 to 45 s each on 16 vCPUs (AMD EPYC).", "a leg of a r²SCAN trajectory in VASP, 4 runs (109 atoms): 332 to 4,576 s each on 32 vCPUs (AMD EPYC, Intel Xeon).", "single points in VASP (r²SCAN, r²SCAN+rVV10, PBEsol, RPBE), 2 runs (108 to 109 atoms): 208 to 357 s each on 32 vCPUs (AMD EPYC).", "single points of a free atom or molecule in VASP, in several spin states (r²SCAN, r²SCAN+rVV10, PBEsol, RPBE) (1 atoms): 41 s on 16 vCPUs (AMD EPYC).", "r²SCAN single point in VASP, with Bader's charges by critic2 (109 atoms): 125 s on 32 vCPUs (AMD EPYC).", "single points in VASP (r²SCAN, HSE06), 2 runs (108 to 109 atoms): 933 to 1,359 s each on 32 vCPUs (AMD EPYC).", "single points of a free atom or molecule in VASP, in several spin states (r²SCAN, HSE06) (1 atoms): 42 s on 16 vCPUs (Intel Xeon)."]}